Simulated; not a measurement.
{"formula": "MnS", "space_group": "P6_3mc", "property": "surface energy and band edges", "of": {"face": "(0 0 0 1)", "terminations": ["S, with Mn at 0.81 Å beneath it as cut", "Mn, with S at 0.81 Å beneath it as cut"]}, "method": {"name": "r²SCAN on a slab", "program": "dft"}, "notes": ["The cut breaks 7.5 Mn–S (2.41 Å) bonds per nm², for the two new faces together.", "The slab's two sides differ, so its energy and stress are their means, and any pair of numbers is in the order of the terminations.", "The slab is bare and stoichiometric. A learned potential (PET-OMat) chose its cut.", "The remaining notes are on the crystal's structure and ground state.", "r²SCAN can choose the wrong magnetic order, or give one to a crystal that really has none."], "caution": "Some of these results are doubtful; see the notes after them.", "values": {"mean_surface_energy_J_per_m2": null, "ionisation_energy_eV": null, "electron_affinity_eV": null}, "structure": {"cell": {"a": 3.92, "c": 6.426}, "sites": [["Mn", "2b", "1/3", "2/3", 0], ["S", "2b", "1/3", "2/3", 0.3744]], "relaxed_in": "r²SCAN", "starting_structure": "a calculated one from the Materials Project", "slab": {"atoms": 48, "thickness_A": 19.3, "surface_cell": {"a": 6.81, "b": 7.82, "gamma": 90.0}}}, "ground_state": {"method": "r²SCAN", "program": "dft", "energy_above_hull_meV_per_atom": 0, "magnetic_order": "antiferromagnetic"}, "notes_on_the_results": {"notes": ["As cut, the slab has an electric field inside, from a polar cut or from charge that passes between its sides, and it wasn't relaxed. Another termination of this face needn't have one. Such a field tilts a slab's levels, and makes its energy depend on its thickness. So its figures are unreliable, and none is given as a value.", "The remaining notes are on the crystal's structure and ground state.", "In its magnetic order, a distortion strains the crystal by up to 0.3%, which is averaged out in the structure that is given.", "Without a U, the gap in r²SCAN of a compound with moments on an open d shell can be several times too narrow."], "on_the_method": {"known_error": "None applies, since it gives no value."}}, "run_times": {"this_property": ["The learned potential PET-OMat, first guess at the structure, which DFT may not use (16 atoms): 10 s on 4 vCPUs (AMD EPYC).", "The learned potential PET-OMat, screening and relaxations of candidate slabs, 6 runs: from 39 s (at most 96 atoms, 1 face) to 2.8 min (at most 96 atoms, 9 faces) on 16 vCPUs, summing to 8.6 min.", "r²SCAN single point, 15 runs (spin-polarised): from 12 s (32 atoms, 4 k-points, cell with vacuum) to 9.0 min (96 atoms, 28 k-points, cell with vacuum) on 16 vCPUs (AMD EPYC), summing to 25 min.", "r²SCAN single point, 7 runs (spin-polarised): from 18 s (16 atoms, 36 k-points) to 33 s (32 atoms, 4 k-points, cell with vacuum) on 4 vCPUs (AMD EPYC), summing to 2.8 min.", "r²SCAN relaxation in a fixed cell, 6 runs (spin-polarised, cell with vacuum): from 26 s (32 atoms, 9 k-points, 4 steps) to 44 s (48 atoms, 6 k-points, 4 steps) on 16 vCPUs (AMD EPYC), summing to 3.4 min.", "r²SCAN single point with band energies, 3 runs (48 atoms, spin-polarised, cell with vacuum): from 83 s (12 k-points, bands at 20 k-points) to 2.0 min (8 k-points, bands at 17 k-points) on 16 vCPUs (AMD EPYC), summing to 5.0 min.", "r²SCAN single point with band energies (16 atoms, 24 k-points, bands at 1 k-point, spin-polarised): 15 s on 4 vCPUs (AMD EPYC).", "HSE06 single point with band energies (16 atoms, 24 k-points, bands at 4 k-points, spin-polarised): 42 s on 16 vCPUs (AMD EPYC).", "HSE06 single point, 3 runs (32 atoms, 4 k-points, spin-polarised, cell with vacuum): 49 to 60 s each on 16 vCPUs (AMD EPYC), summing to 2.7 min.", "Together these used 12 vCPU-hours.", "These runs were for 6 cuts of its faces together."]}}